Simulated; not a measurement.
{"formula": "GdH2Cl", "space_group": "R-3m", "property": "refractive index and optical absorption", "method": {"name": "r²SCAN+rVV10 by independent particles, moved to HSE06's gap, without excitons, local fields, phonons or spin–orbit coupling", "program": "dft", "known_error": "We have no test on magnets, and in our tests on 54 other crystals with direct gaps over 1.2 eV, it missed the refractive index measured below the gap by 3% on average."}, "notes": ["In a magnet one shift for all transitions is crude, and those within an ion's own shell, which colour many such crystals, are missing. Local fields would lower the index and the absorption most for light polarised perpendicular to its layers. In our tests on four layered semiconductors, that index less the one within the layers was 0.2 to 0.6 too high, so a large birefringence may be half the real one, and a small one many times too small or of the wrong sign. r²SCAN+rVV10 misplaces the f levels of Gd, so the transitions from or to them are unreliable.", "The onsets share the error of HSE06's gap. In our tests on 150 semiconductors to which it gave 1 to 4 eV, HSE06 missed the measured gap by 0.3 eV on average, and was up to about 1 eV too narrow in ionic ones.", "The remaining notes are on the crystal's structure and ground state.", "The gap in r²SCAN+rVV10 is typically 20 to 30% too narrow, by our tests.", "r²SCAN+rVV10 can choose the wrong magnetic order, or give one to a crystal that really has none."], "caution": "Some of these results are doubtful; see the notes after them.", "values": {"refractive_index_at_long_wavelengths": 2.16, "electronic_permittivity": 4.67, "refractive_index_at_589_nm": 2.27, "refractive_index_at_589_nm_by_polarisation": {"across c": 2.34, "along c": 2.12}, "birefringence_at_long_wavelengths": 0.166, "birefringence_at_589_nm": 0.22, "abbe_number": null, "onset_of_direct_absorption_at_1_per_μm_eV": 2.91, "onset_above_band_gap_eV": 0.37, "onset_of_direct_absorption_at_10_per_μm_eV": 3.39, "direct_absorption_at_589_nm_per_μm": 0, "efficiency_of_an_ideal_solar_cell_0.5_μm_thick_by_direct_absorption_percent": 4.7}, "structure": {"cell": {"a": 3.743, "c": 29.326}, "sites": [["Gd", "6c", 0, 0, 0.1109], ["H", "6c", 0, 0, 0.1874], ["H", "6c", 0, 0, 0.4522], ["Cl", "6c", 0, 0, 0.2829]], "relaxed_in": "r²SCAN+rVV10", "starting_structure": "a calculated one, made by putting other elements into a structure from the Materials Project or the Crystallography Open Database and relaxing it with the learned potential PET-OMat"}, "ground_state": {"method": "r²SCAN+rVV10", "program": "dft", "energy_above_hull_meV_per_atom": 0, "magnetic_order": "antiferromagnetic"}, "notes_on_the_results": {"notes": ["Every transition is moved up by 0.75 eV, which makes the least direct gap 2.87 eV, as in HSE06. The band gap in HSE06 is 2.54 eV, and without phonons nothing is absorbed between the two.", "The transition across r²SCAN+rVV10's least direct gap is weak: its Kane energy 2|p|²/m is 0.43 eV, as a mean over polarisations (0.57 across c and 0.17 along c). The first transition at that point whose mean Kane energy is 1 eV or more lies 0.17 eV higher.", "Some polarisation reaches 1 per μm at 2.87 eV, and at 3.05 eV all of them do, a spread of 0.18 eV. By axis, it is first reached at 2.89 eV across c and 3.05 eV along c.", "Up to 10 eV, the mean ε₂, smoothed by 0.1 eV, has peaks of 2.0 at 3.5 eV, 4.4 at 5.8 eV, 4.5 at 6.8 eV and 6.0 at 8.5 eV.", "The mean index rises by 0.1007 from 656 to 486 nm, for an Abbe number of 12.6, which doesn't count, since with phonons the crystal would absorb some of that light across its indirect gap.", "Sunlight (AM1.5G) offers 5.7 mA/cm² above the band gap of 2.54 eV, of which a film 500 nm thick on a mirror, with no reflection at its front, absorbs 2.3 by direct transitions. With only the radiative loss of a perfect absorber with that gap, a film's efficiency would be 4.7%. With so indirect a gap a real film also absorbs with a phonon's help, as silicon does, and could be far more efficient.", "The order of its spins splits polarisations that the given structure makes alike, so the spread of the onsets is unsure, and the birefringence may owe something to that order."]}, "run_times": {"this_property": ["HSE06 single point with band energies (16 atoms, 32 k-points, bands at 4 k-points, spin-polarised): 35 s on 16 vCPUs (AMD EPYC).", "r²SCAN+rVV10 single point with independent-particle optics (16 atoms, 196 k-points, 153 bands, k·p interpolation between the k-points, spin-polarised): 62 s on 16 vCPUs (AMD EPYC).", "r²SCAN+rVV10 single point with independent-particle optics (16 atoms, 196 k-points, 1 k-point for the optics, 72 empty bands, spin-polarised): 33 s on 16 vCPUs (AMD EPYC).", "Together these used 35 vCPU-minutes."]}}